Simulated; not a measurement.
{"formula": "LiNbSe2", "space_group": "P6_3/mmc", "property": "band gap", "method": {"name": "HSE06, without phonons or spin–orbit coupling, but for the values that name the coupling", "program": "dft", "known_error": "In our tests on 150 semiconductors to which it gave 1 to 4 eV, HSE06 missed the measured gap by 0.3 eV on average, and was up to about 1 eV too narrow in ionic ones."}, "notes": ["HSE06's band edges were sought on its k-mesh, at points where the ground state's bands lie at or near their edges, and where its own levels pointed to a narrower gap. So a place that symmetry doesn't fix is usually taken from those bands, and is only rough.", "Coordinates of k are in the reciprocal axes of the conventional cell."], "structure": {"cell": {"a": 3.524, "c": 13.556}, "sites": [["Li", "2a", 0, 0, 0], ["Nb", "2b", 0, 0, 0.25], ["Se", "4f", "1/3", "2/3", 0.1277]], "relaxed_in": "r²SCAN", "starting_structure": "a calculated one from the Materials Project"}, "values": {"band_gap_eV": 1.01, "gap_type": "indirect", "valence_top_at": "Γ", "conduction_bottom_at": "near k = (0.18, 0.18, 0)", "least_direct_gap_eV": 1.66, "least_direct_gap_at": "H", "band_gap_with_spin_orbit_eV": 1.0}, "ground_state": {"method": "r²SCAN", "program": "dft", "energy_above_hull_meV_per_atom": 0, "band_gap_eV": 0.74, "magnetic_order": "none"}, "notes_on_the_results": {"notes": ["The gap with spin–orbit coupling is HSE06's, less the 0.01 eV that the coupling takes from the gap in r²SCAN on this structure."]}, "run_times": {"this_property": ["HSE06 single point with band energies (8 atoms, 128 k-points, bands at 3 k-points): 23 s on 16 vCPUs (Intel Xeon).", "HSE06 single point (8 atoms, 128 k-points): 7 s on 16 vCPUs (AMD EPYC).", "r²SCAN+SOC single point with band energies (8 atoms, 128 k-points, with a search for the band edges over many further k-points): 6 s on 16 vCPUs (AMD EPYC).", "Together these used 9.6 vCPU-minutes.", "Of these, the runs added for a study of the band edges with spin–orbit coupling (methods run: r²SCAN+SOC) used 96 vCPU-seconds.", "A calculation may also rest on runs that weren't added for it."]}}